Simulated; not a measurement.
{"formula": "Y5RhAg4", "space_group": "P4/mmm", "property": "orbital make-up of the electronic states", "method": {"name": "r²SCAN, with Löwdin's projections of the states", "program": "our DFT code", "known_error": "In our tests on 61 crystals, our DFT code and VASP agreed within 0.05 eV on a centre and 1 point on a share nine times in ten, but another choice of orbitals often changes a share by 10 to 60% of itself, and typically moves a centre by 0.1 eV, or by 0.3 for an early metal's d and 0.7 for a metal's p."}, "notes": ["Our DFT code projects the states on free atoms' orbitals, made orthogonal by Löwdin's method, and our own script averages over energy, so counts and shares are approximate.", "A shell's centre is the mean energy of the middle 80% of its filled states, over all its element's atoms, and its marks are the means around their 10% and 90% points. Its count includes its share of the bonds, so a formally empty shell has one too.", "Energies are from the Fermi level, and states are counted down to −12 eV, or −17 for Y 4d. A shell may have gaps between its marks, so its centre is a mean and needn't be a level. Weight in a distant band can pull a mark far out, and the centre too.", "Densities of states are of both spins, and are converged to about 5%, except beside narrow peaks and in dips. Those at the Fermi level are averaged over about 0.1 eV, so beside a steep edge they take in its tail.", "The rest of the states lies in shells that aren't named, such as most elements' outer s, or in no orbital, as between the atoms. Most metals' empty p shells aren't projected on, so their neighbours' counts and shares take in part of that weight.", "The d shell of Y is wide enough to take in part of the neighbours' states, so its weight in the filled states and at the Fermi level can be too high."], "values": {"filled_shells": {"Y 4d": {"electrons_per_atom": 2.1, "centre_eV": -2.0, "lower_mark_eV": -5.1, "upper_mark_eV": -0.3}, "Rh 4d": {"electrons_per_atom": 8.4, "centre_eV": -2.35, "lower_mark_eV": -3.2, "upper_mark_eV": -1.4}, "Ag 4d": {"electrons_per_atom": 9.7, "centre_eV": -5.28, "lower_mark_eV": -5.6, "upper_mark_eV": -4.8}}, "states_at_the_fermi_level_per_eV_per_atom": 0.63, "mean_states_per_eV_per_atom_in_ranges_from_the_fermi_level": {"−1.5 to 0 eV": 0.53, "−0.3 to 0 eV": 0.64, "0 to 0.3 eV": 0.65, "0 to 1.5 eV": 0.81}, "shares_at_the_fermi_level_percent": {"Y 4d": 61, "Rh 4d": 7, "Ag 4d": 4, "the rest": 28}, "states_at_the_fermi_level_per_eV_per_atom_of_its_element": {"Y 4d": 0.77, "Rh 4d": 0.44, "Ag 4d": 0.061}}, "structure": {"cell": {"a": 3.559, "c": 18.147}, "sites": [["Y", "1a", 0, 0, 0], ["Y", "2g", 0, 0, 0.2044], ["Y", "2g", 0, 0, 0.4097], ["Rh", "1d", 0.5, 0.5, 0.5], ["Ag", "2h", 0.5, 0.5, 0.1013], ["Ag", "2h", 0.5, 0.5, 0.3064]], "relaxed_in": "r²SCAN", "starting_structure": "a calculated one from the Alexandria database"}, "ground_state": {"method": "r²SCAN", "program": "our DFT code", "energy_above_hull_meV_per_atom": 8, "magnetic_order": "none"}, "notes_on_the_results": {"notes": ["Within 1.5 eV of the Fermi level the density of states, per eV and atom and averaged over about 0.1 eV, is highest (1.29) at +0.60 eV. It stays above half of that from +0.08 to +0.97 eV. Within 1.5 eV of the Fermi level it is lowest (0.30) at −1.40 eV."]}, "run_times": {"this_property": ["Our DFT code, r²SCAN single point with density of states (10 atoms, 300 k-points, 1,296-point k-mesh for the density of states): 23 s on 16 vCPUs (AMD EPYC)."]}}